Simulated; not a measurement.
{"formula": "La6SnBi5", "space_group": "C2/m", "property": "Bader charges", "method": {"name": "r²SCAN+rVV10, with Bader's analysis of the density", "program": "our DFT code", "known_error": "In our tests on over 100 crystals, our DFT code's and VASP's mean charges of an element differed by 0.01 e in the median, and by about 0.3 e at most, in perchlorates, where our DFT code's match a calculation with all the electrons."}, "notes": ["A Bader charge is not an oxidation state: in a salt it's usually smaller, and in an alloy it also counts how the atoms share the space.", "Our own script averages the atoms' charges, and gives any maximum of the density on a bond between two like atoms of a non-metal or metalloid to those atoms.", "Electrons between the atoms, as in an electride, count as an atom's unless the density has a maximum there.", "The values leave out spin–orbit coupling."], "structure": {"cell": {"a": 8.103, "b": 14.036, "c": 8.091, "beta": 109.54}, "sites": [["La", "4i", 0.2485, 0, 0.7509], ["La", "8j", 0.2484, 0.1659, 0.2478], ["Sn", "2a", 0, 0, 0], ["Bi", "2d", 0, 0.5, 0.5], ["Bi", "4g", 0, 0.3337, 0], ["Bi", "4h", 0, 0.1681, 0.5]], "relaxed_in": "r²SCAN+rVV10", "starting_structure": "a calculated one from the Alexandria database"}, "values": {"mean_charges_e": {"La": 1.52, "Sn": -1.6, "Bi": -1.51}, "mean_basin_volumes_Å3": {"La": 25.4, "Sn": 46.2, "Bi": 47.0}}, "ground_state": {"method": "r²SCAN+rVV10", "program": "our DFT code", "energy_above_hull_meV_per_atom": 50, "magnetic_order": "none"}, "notes_on_the_results": {"notes": ["The remaining notes are on the crystal's structure and ground state.", "Spin–orbit coupling takes the ground state's density of states at the Fermi level from 0.49 to 0.33 per eV per atom."]}, "run_times": {"this_property": ["Our DFT code, r²SCAN+rVV10 single point with Bader charges (12 atoms, 6×6×6 k-mesh): 32 s on 16 vCPUs (AMD EPYC)."]}}